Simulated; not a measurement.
{"formula": "La2Pd2Pt5Sb", "space_group": "P4/mbm", "property": "optical response and colour of a metal", "method": {"name": "r²SCAN", "program": "dft", "known_error": "In our tests on 21 metals, its reflectance near 633 nm missed the measured one by 4 percentage points in the median, but by 19 to 28 in copper, TiN and AuAl₂, and in an earlier test by 38 in VN."}, "notes": ["The spectrum is that of independent particles, without local fields or spin–orbit coupling. The free electrons' damping isn't calculated, but taken as 0.1 eV. The transitions between bands are smeared by 0.1 eV, and their lifetimes, which would smooth peaks and dips, are left out.", "A reflectance is a flat surface's at normal incidence, and the colour is that of its mirror reflection in daylight. They and ε are means over polarisations. The film is free-standing and has that mean ε, and the sunlight is AM1.5G. The sphere is far smaller than the wavelength, and a value for a range is a mean over photon energy.", "r²SCAN misplaces the f levels of La, so the transitions from or to them are unreliable.", "The lowest plasmon is taken as the first energy at which ε₁ rises through zero with an ε₂ under 2, or under 5 if that zero is sharp. The strongest peak of energy loss can lie far higher. Over 8 eV ε₁ often grazes zero, so the plasmon can be many eV wide, and another zero could have counted. Its energy hasn't been tested against measurement."], "structure": {"cell": {"a": 9.677, "c": 4.098}, "sites": [["La", "4g", 0.1716, 0.6716, 0], ["Pd", "4g", 0.3718, 0.8718, 0], ["Pt", "2c", 0, 0.5, 0.5], ["Pt", "8j", 0.0579, 0.206, 0.5], ["Sb", "2a", 0, 0, 0]], "relaxed_in": "r²SCAN", "starting_structure": "a calculated one from the Alexandria database"}, "values": {"unscreened_plasma_energy_of_free_electrons_eV": 2.36, "least_unscreened_plasma_energy_over_polarisations_eV": 2.29, "polarisation_of_plasmon_and_onset": "none, as they are those of the mean ε", "lowest_plasmon_eV": 11.69, "interband_onset_eV": null, "reflectance_percent": {"450 nm": 50, "550 nm": 57, "633 nm": 57, "650 nm": 57}, "permittivity_at_633_nm": {"ε1": 1.8, "ε2": 27}, "interband_ε2": {"0.5 eV": 42, "0.75 eV": 45, "1 eV": 40, "1.25 eV": 36, "1.5 eV": 30, "2 eV": 26, "3 eV": 15, "5 eV": 9.9}, "colour_CIELAB": {"L*": 80, "a*": -2, "b*": 5, "C*": 6}, "sunlight_absorbed_by_an_opaque_piece_percent": 43, "daylight_through_a_10_nm_film_percent": 19, "width_of_hyperbolic_range_eV": 0.0, "absorption_of_a_small_sphere_in_water_um2_per_um3": {"400 to 700 nm": 13, "700 to 1350 nm": 3.8}, "mean_interband_ε2_from_800_to_2500_nm": 39}, "ground_state": {"method": "r²SCAN", "program": "dft", "energy_above_hull_meV_per_atom": 64, "magnetic_order": "none"}, "notes_on_the_results": {"notes": ["The free electrons' plasma energy is 2.36 eV (2.3 across c and 2.5 along c). The mean ε₁ first rises through zero at 0.32 eV, but with an ε₂ of 64 that is too damped to count as a plasmon. The lowest zero that is sharp, or has little loss, is the plasmon at 11.69 eV.", "The mean ε₂ of the transitions between bands is already over 1 at 0.3 eV, the lowest energy that is looked at, so no onset is given. A clear window, in which it stays under 1 just above the plasmon, is looked for only where the plasmon lies under 5 eV.", "At 633 nm, by axis, ε is 3.9 + 25i across c and −2.5 + 31i along c. Depending on the polarisation, it reflects 55% across c and 62% along c, a contrast of 7 points.", "The absorption of a small sphere of it in water has no strong, clear peak between 0.5 and 5 eV, but rises to 52 μm² per μm³ by 5 eV. The sphere's plasmon needs ε₁ near −3.5 and a small ε₂.", "From 2.49 eV to 3.46 eV, ε₁ is negative for one polarisation and positive for another, and that is the widest of several such stretches. But to count as hyperbolic it has to be larger in size than ε₂ in both, and no such range is 0.05 eV wide. Within that stretch it comes nearest at 2.72 eV, where ε is 2.4 + 16i across c and −3.3 + 16i along c."]}, "run_times": {"this_property": ["r²SCAN single point with independent-particle optics (20 atoms, 192 k-points, 96-point k-mesh for the optics, 396 bands, k·p interpolation between the k-points): 12 min on 4 vCPUs (Intel Xeon)."]}}